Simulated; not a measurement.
{"property": "XPS core-level shifts at a defect", "host": "bulk 2H-MoS₂", "formula": "MoS2", "space_group": "P6_3/mmc", "defect": "F on a site of S next to Nb on a site of Mo", "symbol": "F_S–Nb_Mo(0)", "charge": 0, "series": ["Core-level shifts of F in bulk 2H-MoS₂", "Core-level shifts of Nb in bulk 2H-MoS₂", "Core-level shifts of the host's atoms around a guest on a site of S next to Nb on a site of Mo in bulk 2H-MoS₂"], "method": "Every value is calculated by DFT, and not measured, in the plane-wave PAW program VASP 6.6.1. The cell has 120 sites, on the measured lattice (Physical Review B 65, 0921051, 2002), with one mean-value k-point, a cutoff of 410 eV and the PAW files F, Mo_sv, Nb_sv and S_GW. The start is the lowest state of this charge in an earlier search of many sites, shapes and spins, in r²SCAN and HSE06. Its relaxation is in the meta-GGA r²SCAN, as a closed shell. That state's bonds, charges and core levels are used to choose at most three atoms, within 5.5 Å of the defect. On that structure, r²SCAN, the screened hybrid HSE06 and the GGA PBEsol give each one's binding energy as the difference of two total energies (ΔSCF), without and with a whole core hole. Its electron leaves the cell, the valence electrons relax, and the atoms and the other core electrons are held. The hole has no spin, and there is no spin–orbit coupling. Such an energy holds a constant of the PAW file, so only its shift is given, from a reference in the same supercell. Our own code aligns each cell with the perfect one by its far atoms' core levels, and takes out the potential of a charged defect's images, as Kumagai and Oba's point charges (Phys. Rev. B 89, 195205) in the crystal's calculated static permittivity. Bader charges are from critic2, with the smooth valence density summed in the whole density's basins, so they can differ from all-electron ones. The warm-ups start from neutral atoms' density, which in a charged cell draws a harmless warning from VASP's mixer (BRMIX).", "definitions": "A positive shift is to a higher binding energy. It's that between two peaks of one sample, with one Fermi level, in the limit of few defects. A defect that moves the Fermi level also moves all the peaks together, which isn't counted. A charged defect's own potential is counted, with no screening by free carriers or by a nearby defect of the other sign. The initial-state part is from the Kohn–Sham core level in the ground state, and the screening part is the rest, which is negative where the electrons screen the hole better than at the reference. The final state is the one that an SCF with a closed shell reached, and there are no satellites, widths or intensities. Few atoms lie beside a dilute defect, so a shift doesn't show that its peak could be seen. A small v is a vacancy.", "lab_check": "This method missed its lab check, whose mark was a mean miss of 25%. On 36 shifts of a host's atom with one or two known bonds changed, r²SCAN's mean miss was 0.63 eV, or 56% of the measured shifts' mean size (59% in HSE06 and 52% in PBEsol). Of the 34 that were measured at 0.3 eV or more, it gave 33 the right sign and 1 almost no shift, but it gave the smaller shift of Si–H in silicon the wrong sign. All are lines of O, C, Si, Ge or As, so no metal's line was checked, and none was measured at a lone defect in a bulk crystal. They are of the same bond at a surface, at an interface or in a film, where its strain, screening and charge differ. Our shift was too large in 13 of the 14 where our defect was charged (mostly O–H), and too small in 15 of the 22 where it was neutral. On 6 shifts between two forms of a guest, mostly in heavily doped or implanted samples, r²SCAN's mean miss was 2.55 eV (89%), with every sign right. Most of that miss is from two shifts in SiO₂ between forms of opposite charge, which it made about 2.5 times too large.", "known_error": "In our tests in r²SCAN, a cell about twice as large moved 35 shifts at 16 charged defects by a mean 0.02 eV (1.5% of their mean size) and at most 0.08, and 12 shifts at 6 neutral ones by a mean 0.04 eV (6%) and at most 0.15, at a deep defect in silicon. A cutoff of 600 eV with harder PAW files for the light elements moved 20 shifts by a mean 0.01 eV (0.7%). Like atoms' core levels in the perfect cells differ by up to 0.04 eV, and mostly by under 0.01, so a shift of under 0.1 eV means little. Searching 61 defects again, with three times the random moves, found a lower state at 7 of their 183 stable charges (4%).", "notes": ["In our tests on a few gas molecules, the frozen core of this PAW file for S made S 2p shifts about 6% larger than all-electron ΔSCF's in PySCF."], "lines": [{"line": "F 1s", "atom": "F1", "which": "the defect's own F", "neighbours_in_r²SCAN": "2 Mo at 2.21 Å, 1 Nb at 2.22 Å and 1 S at 2.82 Å", "Bader_charge_in_r²SCAN_e": -0.72, "against": "the line of F_S(-1) in the same crystal", "shift_eV": {"r²SCAN": 2.22, "HSE06": 2.31, "PBEsol": 2.17}, "agreement_between_methods": "The three methods agree on the sign. They span 0.14 eV, or 6% of their mean size.", "parts_in_r²SCAN_eV": {"initial_state": 1.99, "screening": 0.23}, "alignment_and_images_included_in_r²SCAN_eV": 0.26, "reference_sites_in_r²SCAN": [{"neighbours": "2 Mo at 2.16 Å and 2 S at 2.80 Å", "Bader_charge_e": -0.73}]}, {"line": "Nb 3d", "atom": "Nb2", "which": "the defect's own Nb", "neighbours_in_r²SCAN": "1 F at 2.22 Å and 5 S at 2.42 to 2.43 Å", "Bader_charge_in_r²SCAN_e": 1.69, "against": "the line of Nb_Mo(-1) in the same crystal", "shift_eV": {"r²SCAN": 0.78, "HSE06": 0.82, "PBEsol": 0.75}, "agreement_between_methods": "The three methods agree on the sign. They span 0.07 eV, or 9% of their mean size.", "parts_in_r²SCAN_eV": {"initial_state": 0.82, "screening": -0.04}, "alignment_and_images_included_in_r²SCAN_eV": 0.21, "reference_sites_in_r²SCAN": [{"neighbours": "6 S at 2.44 Å", "Bader_charge_e": 1.63}]}, {"line": "S 2p", "atom": "S7", "which": "the S whose bonds the defect changes most, or one of several such, which is on or near a site of its own, 2.4 Å from the nearest part of the defect", "neighbours_in_r²SCAN": "2 Mo at 2.41 to 2.42 Å and 1 Nb at 2.43 Å", "Bader_charge_in_r²SCAN_e": -0.71, "against": "the line of S in the perfect crystal", "shift_eV": {"r²SCAN": -0.23, "HSE06": -0.24, "PBEsol": -0.23}, "agreement_between_methods": "The three methods agree on the sign. They span 0.01 eV, or 4% of their mean size.", "parts_in_r²SCAN_eV": {"initial_state": -0.27, "screening": 0.04}, "alignment_and_images_included_in_r²SCAN_eV": -0.05, "reference_sites_in_r²SCAN": [{"neighbours": "3 Mo at 2.40 Å", "Bader_charge_e": -0.63}]}], "structure_in_r²SCAN": {"shape": "One F lies 0.33 Å from a 3-fold site of S, with 2 Mo at 2.21 Å, 1 Nb at 2.22 Å and 1 S at 2.82 Å. One Nb lies on a 6-fold site of Mo, with 1 F at 2.22 Å and 5 S at 2.42 to 2.43 Å. Those two atoms are 2.22 Å apart.", "largest_force_eV_per_Å": 0.03, "triplet_above_the_closed_shell_at_this_structure_and_k_point_eV": 1.18, "nearest_and_most_shifted_atoms": {"columns": "atom, x, y and z (Å from the defect's middle), Bader charge (e), and initial-state shift (eV; F 1s, Mo 3d, Nb 3d and S 2p) from its own site in the perfect crystal, or for one of the defect's own atoms from its reference", "rows": ["F1 -0.796 -0.460 0.619 -0.72 +1.99", "Nb2 0.796 0.460 -0.619 +1.69 +0.82", "Mo3 -0.787 -2.282 -0.632 +1.28 +0.25", "Mo4 -2.370 0.460 -0.631 +1.28 +0.25", "S5 0.817 2.315 -2.176 -0.69 -0.23", "S6 2.414 -0.447 -2.177 -0.69 -0.22", "S7 0.787 2.303 0.970 -0.71 -0.27", "S8 2.389 -0.468 0.968 -0.71 -0.27", "S9 -0.808 -0.466 -2.198 -0.70 -0.22", "S10 -3.917 -0.449 0.949 -0.63 +0.06", "S11 -2.347 -3.172 0.947 -0.63 +0.07", "S12 0.785 -3.169 0.943 -0.64 +0.04", "S13 -2.356 2.264 0.945 -0.63 +0.04", "Mo14 -0.795 3.202 -0.608 +1.23 -0.07", "Mo15 2.379 -2.287 -0.611 +1.23 -0.06", "Mo16 2.390 3.217 -0.589 +1.24 -0.11", "S17 -2.345 -3.209 -2.168 -0.61 +0.15"]}, "references": {"F_S(-1)": "One F lies 0.46 Å from a 3-fold site of S, with 2 Mo at 2.16 Å and 2 S at 2.80 Å.", "Nb_Mo(-1)": "One Nb lies on a 6-fold site of Mo, with 6 S at 2.44 Å."}, "primitive_cell_Å": ["3.1690 0.0000 0.0000", "-1.5845 2.7444 0.0000", "0.0000 0.0000 12.3240"], "supercell_matrix": [[4, 0, 0], [0, -1, -1], [3, 5, 0]], "nearest_image_Å": 12.7}, "run_times": ["r²SCAN relaxation in VASP, with core levels and a triplet's single point, 3 runs (120 atoms): 513 to 874 s each on 16 vCPUs (AMD EPYC, Intel Xeon).", "r²SCAN relaxation of the perfect cell in VASP, with core levels (120 atoms): 295 s on 16 vCPUs (AMD EPYC).", "r²SCAN single point in VASP, and its Bader charges in critic2, 4 runs (120 atoms): 263 to 639 s each on 16 vCPUs (AMD EPYC).", "r²SCAN single points without a core hole and with each, in VASP, from a semilocal warm-up, 4 runs (120 atoms): 536 to 1,015 s each on 16 vCPUs (AMD EPYC).", "HSE06 single point without a core hole, in VASP, from a semilocal warm-up, 4 runs (120 atoms): 966 to 1,412 s each on 16 vCPUs (AMD EPYC, Intel Xeon).", "HSE06 single point with a core hole, in VASP, from a semilocal warm-up, 6 runs (120 atoms): 1,093 to 1,677 s each on 16 vCPUs (AMD EPYC, Intel Xeon).", "PBEsol single points without a core hole and with each, in VASP, from a semilocal warm-up, 4 runs (120 atoms): 191 to 1,880 s each on 16 vCPUs (AMD EPYC, Intel Xeon).", "PBEsol single point without a core hole, in VASP, from a semilocal warm-up (120 atoms): 118 s on 16 vCPUs (AMD EPYC)."]}